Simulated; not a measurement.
{"formula": "Sc3Mg2Zr2", "space_group": "Cmmm", "property": "Bader charges", "method": {"name": "r²SCAN, with Bader's analysis of the density", "program": "our DFT code", "known_error": "In our tests on over 100 crystals, our DFT code's and VASP's mean charges of an element differed by 0.01 e in the median, and by about 0.3 e at most, in perchlorates, where our DFT code's match a calculation with all the electrons."}, "notes": ["Sites are numbered by element in the order of the structure's list, and are given only where an element's atoms differ by 0.05 e or more.", "A Bader charge is not an oxidation state: in a salt it's usually smaller, and in an alloy it also counts how the atoms share the space.", "Our own script averages the atoms' charges, and gives any maximum of the density on a bond between two like atoms of a non-metal or metalloid to those atoms.", "Electrons between the atoms, as in an electride, count as an atom's unless the density has a maximum there."], "structure": {"cell": {"a": 4.957, "b": 21.402, "c": 3.14}, "sites": [["Sc", "2a", 0, 0, 0], ["Sc", "4i", 0, 0.1498, 0], ["Mg", "4j", 0, 0.427, 0.5], ["Zr", "4j", 0, 0.2778, 0.5]], "relaxed_in": "r²SCAN", "starting_structure": "a calculated one from the Alexandria database"}, "values": {"mean_charges_e": {"Sc": 0.84, "Mg": -0.25, "Zr": -1.01}, "charges_of_unlike_sites_e": {"Sc1": 0.25, "Sc2": 1.14}, "mean_basin_volumes_Å3": {"Sc": 18.6, "Mg": 24.1, "Zr": 31.2}}, "ground_state": {"method": "r²SCAN", "program": "our DFT code", "energy_above_hull_meV_per_atom": 46, "magnetic_order": "none"}, "run_times": {"this_property": ["Our DFT code, r²SCAN single point with Bader charges (7 atoms, 576 k-points): 31 s on 4 vCPUs (AMD EPYC)."]}}